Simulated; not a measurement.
{"property": "capture of carriers at a defect's level", "host": "4H-SiC", "formula": "SiC", "space_group": "P6_3mc", "defect": "Cl on a site of C next to P on a site of C", "symbol": "Cl_C–P_C", "level": "(+3/+2)", "lies_on": "the hexagonal site of C and the quasi-cubic site of C", "series": ["Capture at the levels of Cl_C–P_C in 4H-SiC", "Capture at the (+3/+2) level of Cl_C in 4H-SiC, alone and with a neighbouring defect", "Capture at the (+3/+2) level of P_C in 4H-SiC, alone and with a neighbouring defect"], "method": "Every value is calculated by DFT, and not measured, in our plane-wave PAW DFT code. Each is under its method's name: the screened hybrid HSE06; DD-r²SCAN, which is r²SCAN with a share of 1/ε∞ = 0.151 of unscreened exact exchange; the middle-range hybrid HISS; or plain r²SCAN, whose gap is too narrow. The cell has 160 sites, on r²SCAN's lattice, with a shifted 2×2×2 k-mesh and smooth cutoffs centred on 390 eV (HSE06, DD-r²SCAN, HISS and r²SCAN). Each charge's start came from a search of many sites, shapes and spins in r²SCAN and HSE06, on an earlier build. HSE06 relaxed those starts. To find two states that a downhill path joins, one charge's structure is then given the other charge and relaxed. Each method relaxed both states at those spins, and followed each along the line through the minima, with closed shells kept unpolarised. Lower electronic states were searched for at both minima's structures, and not at the other points. The points take a looser SCF tolerance than the default, which moved a test's energy by under 0.2 meV. Where the carrier leaves its orbital on the defect, the difference of the two curves is extended as a straight line. Levels have Kumagai and Oba's correction (Phys. Rev. B 89, 195205), and count from that method's own band edges. The ions beyond the cell are added, as a second vibration that a point charge displaces, to the relaxation energies, Huang–Rhys factors, light, barriers and cross-sections. Cross-sections follow Alkauskas, Yan and Van de Walle (Phys. Rev. B 90, 075202), on each method's anharmonic curves. All take HSE06's electron–phonon coupling with the bands within 26 meV of the edge, uncorrected for the cell's charge, and a point charge's Sommerfeld factor at HSE06's harmonic mean mass. That analysis is by our own code. There is no spin–orbit coupling, dispersion term, vibrational entropy or narrowing of the gap by vibrations.", "lab_check": {"result": "This kind missed most of the marks that were set before it was compared with measurements. Only its levels passed. The figures are HSE06's, mostly for Si, Ge and GaN, and no gate oxide or silicon nitride was checked.", "levels": "Passed in HSE06 and DD-r²SCAN, and missed in the other two. 55 of 57 were found, and missed by 0.13 eV on average (10% of the gap), and by up to 0.67. DD-r²SCAN's missed by 0.13, HISS's by 0.18 and r²SCAN's by 0.28. Differences within a host missed by 0.14 eV, which is 90% of their mean size, though those over 0.2 eV had the right sign in 93% of pairs. The only three in oxides (Ga₂O₃ and ZnO) were all about 0.4 eV too shallow (34 to 71% of their depth). HSE06's gaps of GaN and AlN are 8% too narrow, and the other hybrids' 5 to 16% too wide. Oxides' gaps may be further off.", "relaxation_energies": "Missed. 20 were too large by 0.17 eV on average (53% of the measured mean), as an offset and not a factor, and the other hybrids' were larger still. In GaN about 0.07 eV of that comes from how the measured ones are defined. Changes within a host were good to 28%, and those over 0.1 eV had the right sign in 96% of pairs. Ten phonon energies were 37% too low, largely as they leave out the ions beyond the cell.", "light": "Missed. All 16 energies were too low, by 0.45 eV on average (17%; DD-r²SCAN's missed by 12% and HISS's by 11%) and by up to 1.3 in ZnO, though changes over 0.2 eV within a host all had the right sign. Ten widths in GaN were within 11% on average, but their order was unreliable.", "cross_sections": "Missed badly. 30 of 44 got a value. The 16 that release under three times their relaxation energy were off by a median factor of 10, and by up to 10⁵. The other 14 were off by a median factor of about 6,000, and by up to 10¹⁰ or more, nearly all too low, as were all 7 at attractive centres.", "barriers": "Missed. The cross-sections' own had a value for only 11, which missed by 0.02 eV on average, or as much as their size. Of the 16 classical barriers on the curves, 8 were under 0.1 eV, and the rest were 0.12 to 2.3 eV. So a high barrier or a small cross-section here doesn't show that the real capture is slow."}, "known_error": "A random sample, of 69 levels of 25 defects, was repeated in HSE06 in a cell about twice as large, at one k-point. In gaps over 2 eV the levels moved by 0.3% of the gap on average, the relaxation energies by 1.5% of their mean and the barriers by 5% of theirs. In narrower gaps those were 1.3%, 7% and 27%, the last mostly in a few cases. Cross-sections typically moved under twofold, but at worst by over 10⁵ (in Ge). By the later, fuller set of those repeats, about one in nine distances between the minima, and one in seven Huang–Rhys factors, moved by 10% or more. Searching 26 crossings in all coordinates changed their barriers by about 20% of their mean, and lowered 5 by over 0.1 eV. In a small cell, VASP's HSE06 repeated 172 sums of the two relaxation energies to 0.3% of their mean in the wider gaps, and to 0.5% in the narrower. In one more it ended in another electronic state, and was 55% higher. A barrier that rests on an extended curve is rough. Searching 61 defects again, with three times the random moves, found a lower state at 7 of their 183 stable charges (4%).", "definitions": "Q is the mass-weighted distance along the straight line from the higher charge's minimum (x = 0) to the lower's (x = 1). A charge's relaxation energy is its energy at the other's structure above its own minimum. Its phonon energy is from the cell's curvature along Q about that minimum, and its Huang–Rhys factor counts the phonons in its relaxation. A barrier on the curves is the least classical energy at which the two states meet, with the carrier at its band's edge. Tunnelling or a crossing off the line can make a real activation energy far lower, and a repulsive centre's field adds to it. Marcus's is (released − λ)²/4λ, for the mean relaxation energy λ, where the two are within twofold. A capture is inverted if it releases more than the final charge's relaxation energy. Light's energies are vertical ones, between the level and that band's edge. They're given where they lie in the gap and both charges keep the carrier on the defect, and don't show that it glows. A width is at half height, for a Gaussian. It takes one vibration along the line for all those in the cell, and so is narrower than they would give wherever soft and stiff ones both take part. A cross-section is for direct capture by many phonons alone, into one final structure, and is the coefficient over √(3kT/m), with the density-of-states mass. It leaves out capture through excited or hydrogen-like states, other vibrations, Auger capture and light, so a real one can be far larger. The carrier is taken to be in its band, though many oxides trap holes by themselves. A host's atom between the sites, with an empty site beside it, has sometimes just swung aside by about 1 Å, with its bonds whole. A small v is a vacancy.", "band_gap_eV": {"HSE06": 3.14, "DD-r²SCAN": 3.5, "HISS": 3.68, "r²SCAN": 2.61}, "level_above_valence_band_eV": {"HSE06": 1.71, "DD-r²SCAN": 1.91, "HISS": 2.13, "r²SCAN": 1.3}, "distance_between_the_minima_u½Å": {"HSE06": 0.95, "DD-r²SCAN": 0.96, "HISS": 0.98, "r²SCAN": 0.92}, "longest_move_of_an_atom_Å": {"HSE06": 0.14, "DD-r²SCAN": 0.14, "HISS": 0.14, "r²SCAN": 0.14}, "part_of_each_relaxation_energy_from_ions_beyond_the_cell_eV": 0.09, "states": [{"charge": 3, "net_spin_μB": 1, "structure_in_HSE06": "One Cl lies on a 4-fold site of C, with 4 Si at 2.25 to 2.53 Å. One P lies on a 4-fold site of C, with 4 Si at 2.10 to 2.15 Å. Those two atoms are 3.15 Å apart. Of the host's other atoms, these have drawn together: Si–Si from 3.08 to 2.57 Å.", "relaxation_energy_eV": {"HSE06": 0.36, "DD-r²SCAN": 0.41, "HISS": 0.45, "r²SCAN": 0.33}, "phonon_energy_meV": {"HSE06": 47, "DD-r²SCAN": 51, "HISS": 53, "r²SCAN": 46}, "Huang_Rhys_factor": {"HSE06": 6.6, "DD-r²SCAN": 7.0, "HISS": 7.5, "r²SCAN": 6.0}}, {"charge": 2, "net_spin_μB": 0, "structure_in_HSE06": "One Cl lies on a 4-fold site of C, with 4 Si at 2.24 to 2.66 Å. One P lies on a 4-fold site of C, with 4 Si at 2.08 to 2.15 Å. Those two atoms are 3.12 Å apart. Of the host's other atoms, these have drawn together: Si–Si from 3.08 to 2.42 Å and Si–Si from 3.08 to 2.44 Å.", "relaxation_energy_eV": {"HSE06": 0.27, "DD-r²SCAN": 0.31, "HISS": 0.34, "r²SCAN": 0.25}, "phonon_energy_meV": {"HSE06": 47, "DD-r²SCAN": 50, "HISS": 53, "r²SCAN": 45}, "Huang_Rhys_factor": {"HSE06": 4.7, "DD-r²SCAN": 5.1, "HISS": 5.5, "r²SCAN": 4.4}}], "electron_capture": {"reaction": "Cl_C–P_C(+3) + e⁻ → Cl_C–P_C(+2)", "centre": "attractive", "energy_released_eV": {"HSE06": 1.43, "DD-r²SCAN": 1.59, "HISS": 1.55, "r²SCAN": 1.3}, "barrier_on_the_curves_eV": {"HSE06": "not found, as the level stops moving", "DD-r²SCAN": "not found, as the level stops moving", "HISS": "not found, as the level stops moving", "r²SCAN": "not found, as the level stops moving"}, "Marcus's_barrier_eV": {"HSE06": 0.96, "DD-r²SCAN": 1.06, "HISS": 0.85, "r²SCAN": 0.87}, "emitted_light_eV": {"HSE06": 1.15, "DD-r²SCAN": 1.28, "HISS": 1.21, "r²SCAN": 1.05}, "its_width_at_0_K_eV": {"HSE06": 0.3, "DD-r²SCAN": 0.31, "HISS": 0.32, "r²SCAN": 0.29}, "absorbed_light_that_frees_the_carrier_eV": {"HSE06": 1.79, "DD-r²SCAN": 2.0, "HISS": 2.0, "r²SCAN": 1.64}, "no_cross_section": "The curves give none."}, "hole_capture": {"reaction": "Cl_C–P_C(+2) + h⁺ → Cl_C–P_C(+3)", "centre": "repulsive", "energy_released_eV": {"HSE06": 1.71, "DD-r²SCAN": 1.91, "HISS": 2.13, "r²SCAN": 1.3}, "Marcus's_barrier_eV": {"HSE06": 1.53, "DD-r²SCAN": 1.67, "HISS": 1.9, "r²SCAN": 0.87}, "emitted_light_eV": {"HSE06": 1.35, "DD-r²SCAN": 1.5, "HISS": 1.68, "r²SCAN": 0.97}, "its_width_at_0_K_eV": {"HSE06": 0.39, "DD-r²SCAN": 0.41, "HISS": 0.43, "r²SCAN": 0.37}, "absorbed_light_that_frees_the_carrier_eV": {"HSE06": 1.99, "DD-r²SCAN": 2.22, "HISS": 2.47, "r²SCAN": 1.56}, "doubts_on_the_cross_section": "In HSE06 the capture releases over three times its relaxation energy, where one vibration gives far too little, and other routes usually take over. A point charge overstates the repulsion of so heavy or weakly screened a carrier.", "direct_multiphonon_cross_section_at_300_K_cm²": {"HSE06": "under 1e-24", "DD-r²SCAN": "under 1e-24", "HISS": "under 1e-24", "r²SCAN": 1.2e-24}, "in_HSE06": {"coupling_eV_per_u½Å": 0.0087, "coupling_taken_at": "Cl_C–P_C(+3)", "Sommerfeld_factor_at_300_K": 2.2e-05}}, "agreement_between_methods": {"the_level_lies": {"in the gap's upper half": "HSE06, DD-r²SCAN and HISS", "in the gap's lower half": "r²SCAN"}, "the_electron's_capture_is": {"inverted": "HSE06, DD-r²SCAN, HISS and r²SCAN"}, "the_hole's_capture_is": {"inverted": "HSE06, DD-r²SCAN, HISS and r²SCAN"}, "range_of_λ_among_the_hybrids_as_percent_of_its_mean": 21}, "atoms_in_HSE06": {"orbital_that_takes_the_carrier": "By Löwdin's projections at x = 0.5 and one k-point, which can make like atoms differ, it has 36% on Si1 (mostly p), and 15% on the half of the atoms that is furthest from the defect.", "bonds_and_near_distances_that_change_most_Å_from_+3_to_+2": ["Si1–Si8 2.572 → 2.417", "Si1–Si9 2.589 → 2.440", "Si1–Cl1 2.531 → 2.665", "Si8–C2 1.871 → 1.907", "Si9–C3 1.868 → 1.901", "Si7–Cl1 2.304 → 2.277"], "columns": "atom | place at x = 0, in Å from the defect's middle | move to x = 1, in Å | moments at x = 0 and 1, in μB | Bader charges likewise", "nearest_atoms": ["Cl1 | 0.00 -0.89 -1.30 | 0.00 0.01 0.01 | 0.03 0.00 | -0.90 -0.91", "P1 | 0.00 0.89 1.30 | 0.00 -0.01 -0.02 | 0.06 0.00 | -2.15 -2.17", "Si1 | 0.00 1.56 -0.68 | 0.00 0.13 0.04 | 0.28 0.00 | 2.39 2.00", "Si2 | 0.00 -1.14 1.99 | 0.00 0.01 0.00 | 0.03 0.00 | 2.81 2.79", "Si3 | -1.75 1.92 2.00 | 0.01 -0.01 -0.01 | 0.01 0.00 | 2.81 2.81", "Si4 | 1.76 1.92 2.00 | -0.01 -0.01 -0.01 | 0.01 0.00 | 2.81 2.81", "Si5 | 1.83 -1.94 -0.51 | 0.00 0.00 0.00 | 0.01 0.00 | 2.84 2.83", "Si6 | -1.83 -1.94 -0.51 | 0.01 0.00 0.00 | 0.01 0.00 | 2.84 2.84", "Si7 | 0.00 -0.87 -3.61 | 0.00 0.00 0.03 | 0.01 0.00 | 2.85 2.85", "Si8 | -1.56 3.61 -0.62 | 0.05 -0.02 0.01 | 0.07 0.00 | 2.84 2.81", "Si9 | 1.57 3.63 -0.62 | -0.04 -0.02 0.01 | 0.06 0.00 | 2.84 2.82", "C1 | 0.00 4.48 -1.26 | 0.00 0.04 -0.02 | 0.03 0.00 | -2.85 -2.86", "C2 | -3.09 4.46 -1.26 | 0.01 -0.01 0.01 | 0.01 0.00 | -2.86 -2.85", "C3 | 3.10 4.49 -1.25 | -0.01 0.00 0.01 | 0.01 0.00 | -2.86 -2.86"]}, "curves_in_HSE06": {"columns": "x | Q in u½Å | the cell's energy in eV above its own minimum, of Cl_C–P_C(+3) | of Cl_C–P_C(+2). Brackets mark a point that the curve leaves out, as one charge's electrons are changing their state there or before it, and a dash one that wasn't obtained.", "points": ["-3.65 | -3.48 | 2.675 | –", "-2.83 | -2.71 | 1.495 | (2.050)", "-1.70 | -1.62 | 0.549 | 1.011", "-0.74 | -0.71 | 0.120 | 0.479", "0.00 | 0.00 | 0.000 | 0.186", "0.25 | 0.24 | 0.016 | 0.111", "0.50 | 0.48 | 0.064 | 0.053", "0.75 | 0.72 | 0.149 | 0.014", "1.00 | 0.95 | 0.274 | 0.000", "1.80 | 1.72 | 0.979 | 0.187", "2.40 | 2.29 | 1.846 | 0.643", "2.97 | 2.84 | 3.022 | 1.434", "3.54 | 3.38 | 4.559 | 2.633"]}, "host_crystal": {"primitive_cell_Å": ["3.0779 0.0000 0.0000", "-1.5390 2.6655 0.0000", "0.0000 0.0000 10.0772"], "supercell_matrix": [[0, 4, 0], [2, -1, -1], [-5, -2, 0]], "nearest_image_Å": 12.3, "means_over_directions_in_r²SCAN": {"optical_permittivity": 6.64, "static_permittivity": 10.0, "mean_longitudinal_optical_phonon_meV": 121}, "masses_of_one_band_and_valley_in_HSE06": {"electron": {"density_of_states": 0.35, "harmonic_mean": 0.34}, "hole": {"density_of_states": 1.6, "harmonic_mean": 0.68}}}, "notes_on_the_results": {"notes_with_values_in_HSE06_unless_they_name_another_method": ["In the search for starts this pair at +3 and +2 lay above its separated parts at every Fermi level, so there it isn't bound, and would last only while they can't move.", "In HSE06, DD-r²SCAN, HISS and r²SCAN the level stops moving along the line before it reaches the conduction band. An excited state, which an extended curve may follow, or other motions could still take it there, so this doesn't show that electrons are captured slowly."]}, "run_times": ["HSE06 relaxation and search for lower electronic states in our DFT code, 3 runs (160 atoms): 23 to 26 s each on one H100.", "HSE06 in our DFT code: both charges' relaxations, the points of both curves, and the searches for lower electronic states (160 atoms): 170 s on one H100.", "HSE06 relaxation of the perfect supercell, and band edges in the primitive cell, in our DFT code (160 atoms): 12 s on one H200.", "HSE06 electron–phonon couplings with the band edges in our DFT code (160 atoms): 106 s on one H100.", "DD-r²SCAN in our DFT code: both charges' relaxations, the points of both curves, and the searches for lower electronic states (160 atoms): 198 s on one H100.", "DD-r²SCAN relaxation of the perfect supercell, and band edges in the primitive cell, in our DFT code (160 atoms): 15 s on one H100.", "HISS in our DFT code: both charges' relaxations, the points of both curves, and the searches for lower electronic states (160 atoms): 235 s on one H100.", "HISS relaxation of the perfect supercell, and band edges in the primitive cell, in our DFT code (160 atoms): 33 s on one H200.", "r²SCAN in our DFT code: both charges' relaxations, the points of both curves, and the searches for lower electronic states (160 atoms): 914 s on 32 vCPUs (Intel Xeon 6975P-C).", "r²SCAN relaxation of the perfect supercell, and band edges in the primitive cell, in our DFT code (160 atoms): 17 s on 32 vCPUs (AMD EPYC)."]}